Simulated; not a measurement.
{"material": "amorphous SiO₂/largely crystalline HfO₂ with an oxide layer of 50% Ge and 50% Tl", "family": "dipole layers between amorphous silica and largely crystalline hafnia", "design": {"dopant": "Tl", "codopant": "Ge", "share": 50}, "added_cations_1e14_per_cm2": {"Ge": 3.63, "Tl": 3.63}, "method": "Learned potentials made this structure. NEP89 quenched the two films, and PET-MAD relaxed them, and then, with every mass set to 25 u, melted the middle of the stack at 5000 K, held it at 3200 K for 4.5 ps, cooled it to 1400 K in 9 ps and then to 100 K, and relaxed it. r²SCAN at 500 eV (PAW, Γ point, dipole correction) then relaxed it for up to 12 steps, towards 0.12 eV/Å. Atoms tagged 0 stayed where the potentials put them, and those tagged 2 moved as one body. The undoped stacks' and crystalline oxides' values were calculated beforehand in the DFT code, with the same PAW files. A threshold shift is the vacuum step of a blank, which is the same stack with a layer of HfO₂, less this stack's.", "check_against_measurements": "This method missed its check: for six elements, differences between mean shifts were 0.32 V off, where 0.25 was allowed and predicting no change gives 0.44. That supports a large change's direction, and not its size. The other quantities are unchecked. No measured shift was compared for Ge. No measured shift was compared for Tl.", "limits": "There is no silicon channel, gate metal or fixed charge, and the layer was put at the interface by hand. The potentials have no explicit long-range electrostatics. PET-MAD's energies favour large dipoles more than r²SCAN's do, so it probably exaggerates differences between layers. The slab's free faces can set its gap. The melt's height is fixed by an assumed volume for each oxide, which the added thickness mostly repeats.", "note": "This is one small glass. Its step scatters from glass to glass by 0.6 to 1.2 V, depending on the layer, so only the mean of many is a prediction. A state's shares are as the DFT code divides it among the atoms, and another division would give other shares.", "zero_of_the_shifts": "The blank only adds HfO₂ to HfO₂, which should shift nothing, yet its vacuum step lies 0.26 ± 0.05 V from that of the stack with no layer, for an unknown cause. So the zero of these shifts is unsure by about that much, and those from the blank were mostly more negative than the measured ones.", "threshold_shift_of_all_cells_V": {"mean": -0.809, "standard_error": 0.084, "cells": 128, "mean_from_the_stack_with_no_layer": -0.544}, "r2SCAN": {"vacuum_step_hafnia_less_silica_eV": -0.354, "slab_gap_eV": 3.526, "highest_filled_state_shares": {"O": 0.67, "Si": 0.0, "Hf": 0.04, "Ge": 0.01, "Tl": 0.29}, "lowest_empty_state_shares": {"O": 0.52, "Si": 0.03, "Hf": 0.04, "Ge": 0.3, "Tl": 0.1}, "threshold_shift_V": -1.205, "largest_force_left_eV_per_angstrom": 0.037, "dopants": {"Ge": {"effective_coordination_number": 3.92, "oxygen_bond_angstrom": 1.753, "share_of_its_oxygens_on_Si": 0.47, "share_of_its_oxygens_on_Hf": 0.4}, "Tl": {"effective_coordination_number": 3.99, "oxygen_bond_angstrom": 2.651, "share_of_its_oxygens_on_Si": 0.07, "share_of_its_oxygens_on_Hf": 0.8}}, "Si_O_Si_bridges": 44, "oxygens_on_one_Si": 8, "O_O_bonds": 0}, "structure_from_the_learned_potentials": {"cell_angstrom": [10.5, 10.5, 29.0], "elements": "O O Si O O O O Si Si O O Si O O O Si O O Si Si Si O O Si O O O Si O O Si Si O O O O O Si Si O O O Si Si O O Si O O Si O O O O O O O O O Si O Si Si O O O O Si Si O O Si O Hf O Hf O Hf Hf O O Hf Hf O O O O Hf O O O O O O O Hf O Hf O Hf O Hf O O Hf O O Hf O O O Hf O Hf O O O O O Hf O O O Hf O O O O Hf Hf O Hf Hf Hf O O O Hf O O O O O Hf Ge O Ge O Tl Tl O O Tl Ge O Ge O O O O O Tl", "tags": "011101000101001110010010000011001100010010101110111010100001101011110111112211121121222211222112111112122111222222221111121112121221121222211222111111111111111111", "positions_angstrom": [[2.293, 9.936, 7.233], [9.45, 1.423, 12.174], [5.008, 7.69, 12.123], [2.701, 5.604, 10.648], [10.026, 10.475, 7.438], [9.212, 7.303, 12.41], [7.614, 9.796, 6.13], [3.198, 8.731, 6.639], [0.568, 2.601, 8.706], [4.296, 1.546, 12.624], [9.346, 1.275, 5.342], [4.236, 0.148, 11.722], [1.461, 1.271, 8.714], [9.196, 4.045, 5.473], [5.931, 3.77, 12.527], [6.473, 6.669, 9.806], [6.544, 7.594, 12.68], [6.15, 9.936, 8.285], [1.002, 10.329, 8.133], [7.274, 4.249, 11.744], [3.392, 6.002, 7.515], [3.493, 7.612, 7.792], [8.425, 4.694, 12.811], [0.441, 7.893, 5.839], [5.853, 1.203, 6.324], [0.282, 7.858, 7.48], [1.754, 5.787, 7.582], [6.083, 5.442, 6.781], [7.61, 7.806, 10.307], [5.393, 0.308, 10.633], [0.398, 6.431, 8.291], [9.341, 2.633, 6.262], [6.914, 5.342, 10.628], [3.883, 3.325, 10.78], [2.081, 8.043, 5.567], [0.166, 2.857, 7.164], [4.703, 9.292, 6.157], [3.008, 4.279, 9.798], [6.062, 10.117, 6.669], [10.09, 9.16, 5.257], [3.608, 4.053, 13.401], [6.029, 2.026, 8.784], [3.69, 5.598, 14.079], [9.2, 10.286, 6.033], [0.858, 9.493, 9.557], [1.568, 3.694, 9.357], [1.52, 9.443, 11.036], [9.614, 5.577, 7.695], [7.935, 0.571, 9.993], [4.443, 3.172, 12.305], [9.835, 2.404, 9.706], [6.267, 6.156, 8.224], [4.064, 6.636, 12.876], [4.55, 5.86, 6.314], [2.771, 10.48, 11.075], [10.116, 6.56, 5.327], [7.469, 5.895, 6.007], [5.995, 3.833, 6.784], [8.076, 2.392, 7.242], [6.402, 0.572, 9.433], [4.535, 9.23, 12.468], [9.087, 5.544, 6.118], [8.771, 1.767, 10.724], [3.85, 4.76, 8.485], [1.951, 7.915, 11.366], [0.705, 5.56, 12.277], [5.113, 7.286, 10.516], [1.405, 6.423, 11.103], [6.465, 2.39, 7.267], [7.71, 2.924, 10.98], [0.344, 6.512, 9.864], [7.902, 8.095, 11.931], [6.201, 4.54, 20.093], [8.034, 0.528, 19.523], [4.527, 0.458, 21.733], [8.019, 1.72, 23.312], [1.031, 4.32, 18.359], [0.915, 5.936, 19.586], [2.998, 3.435, 18.244], [6.265, 2.871, 23.741], [2.505, 3.793, 16.372], [6.106, 8.555, 18.346], [9.765, 4.305, 22.21], [9.818, 1.831, 19.808], [4.526, 5.707, 21.728], [9.772, 0.429, 23.686], [1.016, 0.463, 21.729], [4.521, 6.967, 23.309], [7.983, 2.021, 18.01], [6.375, 7.094, 19.743], [9.775, 8.12, 23.739], [8.022, 8.436, 21.926], [4.524, 8.434, 21.921], [6.156, 9.747, 20.07], [8.076, 4.572, 18.277], [4.52, 1.72, 23.312], [4.639, 2.191, 18.03], [4.518, 6.025, 19.682], [8.232, 9.596, 12.521], [6.405, 3.247, 18.459], [4.448, 9.853, 18.034], [1.017, 1.72, 23.311], [9.765, 9.813, 20.048], [1.016, 3.187, 21.919], [1.018, 6.97, 23.306], [2.663, 9.768, 19.989], [2.282, 5.894, 14.748], [9.68, 3.249, 18.28], [6.276, 0.429, 23.684], [4.519, 3.181, 21.917], [2.768, 5.678, 23.671], [9.772, 9.557, 22.213], [8.015, 5.713, 21.729], [2.768, 4.3, 22.207], [8.016, 3.186, 21.921], [1.01, 5.711, 21.726], [2.192, 0.869, 15.33], [3.008, 4.553, 19.994], [4.36, 7.371, 18.091], [1.069, 5.222, 16.238], [1.474, 6.774, 17.628], [2.769, 8.118, 23.737], [2.544, 1.752, 19.342], [4.468, 0.711, 19.559], [9.769, 4.572, 20.134], [6.27, 5.678, 23.685], [9.722, 6.99, 19.27], [6.269, 8.119, 23.743], [2.703, 8.41, 18.39], [6.275, 9.553, 22.215], [8.027, 0.462, 21.73], [0.82, 0.516, 19.488], [8.102, 5.933, 19.692], [6.268, 4.304, 22.212], [6.281, 1.716, 19.849], [9.767, 2.871, 23.739], [2.769, 0.428, 23.68], [8.021, 6.967, 23.313], [2.768, 2.869, 23.737], [10.068, 5.938, 14.863], [0.211, 1.398, 17.529], [1.021, 8.437, 21.915], [9.766, 5.679, 23.681], [2.772, 9.553, 22.212], [9.733, 5.85, 13.202], [2.637, 7.099, 19.937], [0.82, 0.386, 16.215], [10.079, 3.809, 16.369], [1.324, 2.783, 13.996], [8.194, 2.812, 15.049], [6.444, 3.894, 16.396], [1.276, 9.684, 17.525], [9.351, 8.073, 16.79], [9.694, 10.424, 13.088], [7.712, 9.681, 18.007], [5.787, 5.505, 16.559], [4.732, 4.84, 17.982], [10.002, 0.076, 14.849], [0.598, 9.798, 12.312], [4.908, 5.816, 15.113], [6.732, 6.909, 17.034], [4.615, 0.928, 15.666]]}, "structure_after_r2SCAN": {"cell_angstrom": [10.5, 10.5, 29.0], "elements": "O O Si O O O O Si Si O O Si O O O Si O O Si Si Si O O Si O O O Si O O Si Si O O O O O Si Si O O O Si Si O O Si O O Si O O O O O O O O O Si O Si Si O O O O Si Si O O Si O Hf O Hf O Hf Hf O O Hf Hf O O O O Hf O O O O O O O Hf O Hf O Hf O Hf O O Hf O O Hf O O O Hf O Hf O O O O O Hf O O O Hf O O O O Hf Hf O Hf Hf Hf O O O Hf O O O O O Hf Ge O Ge O Tl Tl O O Tl Ge O Ge O O O O O Tl", "tags": "011101000101001110010010000011001100010010101110111010100001101011110111112211121121222211222112111112122111222222221111121112121221121222211222111111111111111111", "positions_angstrom": [[2.293, 9.936, 7.233], [9.25, 1.385, 12.129], [4.832, 7.605, 12.092], [2.648, 5.567, 10.648], [10.026, 10.475, 7.438], [9.051, 7.263, 12.384], [7.614, 9.796, 6.13], [3.198, 8.731, 6.639], [0.568, 2.601, 8.706], [4.155, 1.454, 12.581], [9.346, 1.275, 5.342], [4.147, 0.072, 11.673], [1.461, 1.271, 8.714], [9.196, 4.045, 5.473], [5.846, 3.561, 12.465], [6.314, 6.628, 9.8], [6.37, 7.457, 12.641], [6.15, 9.936, 8.285], [1.002, 10.329, 8.133], [7.108, 4.15, 11.639], [3.392, 6.002, 7.515], [3.493, 7.612, 7.792], [8.265, 4.6, 12.668], [0.441, 7.893, 5.839], [5.853, 1.203, 6.324], [0.282, 7.858, 7.48], [1.754, 5.787, 7.582], [6.083, 5.442, 6.781], [7.469, 7.716, 10.273], [5.322, 0.276, 10.606], [0.398, 6.431, 8.291], [9.341, 2.633, 6.262], [6.617, 5.275, 10.621], [3.835, 3.237, 10.69], [2.081, 8.043, 5.567], [0.166, 2.857, 7.164], [4.703, 9.292, 6.157], [2.982, 4.263, 9.777], [6.062, 10.117, 6.669], [10.09, 9.16, 5.257], [3.446, 3.971, 13.227], [6.029, 2.026, 8.784], [3.43, 5.469, 13.959], [9.2, 10.286, 6.033], [0.832, 9.438, 9.498], [1.536, 3.718, 9.323], [1.417, 9.385, 11.0], [9.614, 5.577, 7.695], [7.899, 0.536, 9.94], [4.333, 3.059, 12.232], [9.848, 2.368, 9.709], [6.267, 6.156, 8.224], [3.822, 6.605, 12.837], [4.55, 5.86, 6.314], [2.678, 10.404, 11.046], [10.116, 6.56, 5.327], [7.469, 5.895, 6.007], [5.995, 3.833, 6.784], [8.076, 2.392, 7.242], [6.358, 0.565, 9.431], [4.438, 9.165, 12.43], [9.087, 5.544, 6.118], [8.7, 1.763, 10.645], [3.85, 4.76, 8.485], [1.842, 7.872, 11.392], [0.567, 5.482, 12.199], [4.947, 7.271, 10.471], [1.338, 6.37, 11.099], [6.465, 2.39, 7.267], [7.638, 2.939, 10.765], [0.299, 6.502, 9.853], [7.712, 7.996, 11.887], [5.609, 3.906, 19.654], [7.476, -0.071, 19.104], [3.911, -0.177, 21.309], [7.403, 1.085, 22.888], [0.49, 3.831, 17.964], [0.245, 5.412, 19.215], [2.403, 2.786, 17.863], [5.649, 2.236, 23.317], [1.967, 3.232, 15.974], [5.512, 7.934, 18.057], [9.149, 3.671, 21.786], [9.232, 1.232, 19.378], [3.91, 5.073, 21.304], [9.156, -0.205, 23.262], [0.399, -0.171, 21.305], [3.905, 6.333, 22.886], [7.461, 1.389, 17.566], [5.689, 6.511, 19.521], [9.158, 7.486, 23.315], [7.406, 7.801, 21.502], [3.907, 7.8, 21.497], [5.544, 9.142, 19.687], [7.474, 3.888, 17.871], [3.903, 1.085, 22.888], [4.044, 1.556, 17.624], [3.895, 5.402, 19.292], [7.976, 9.528, 12.374], [5.84, 2.578, 18.044], [3.86, 9.233, 17.657], [0.4, 1.086, 22.887], [9.185, 9.217, 19.601], [0.4, 2.553, 21.496], [0.402, 6.336, 22.882], [2.077, 9.149, 19.602], [2.029, 5.626, 14.673], [9.143, 2.703, 17.88], [5.659, -0.205, 23.26], [3.902, 2.547, 21.494], [2.152, 5.043, 23.248], [9.155, 8.923, 21.789], [7.398, 5.079, 21.305], [2.151, 3.666, 21.783], [7.4, 2.552, 21.498], [0.394, 5.076, 21.302], [1.951, 0.283, 15.074], [2.443, 3.894, 19.586], [3.796, 6.752, 17.678], [0.608, 4.75, 15.946], [0.83, 6.304, 17.301], [2.153, 7.483, 23.314], [2.009, 1.152, 19.055], [3.878, 0.102, 19.176], [9.166, 3.98, 19.689], [5.653, 5.044, 23.261], [9.041, 6.406, 18.889], [5.653, 7.485, 23.319], [2.144, 7.816, 18.011], [5.658, 8.919, 21.791], [7.411, -0.172, 21.307], [0.265, -0.06, 19.126], [7.401, 5.331, 19.223], [5.651, 3.67, 21.788], [5.713, 1.09, 19.428], [9.15, 2.237, 23.315], [2.153, -0.206, 23.256], [7.404, 6.333, 22.89], [2.152, 2.235, 23.313], [9.789, 5.743, 14.712], [-0.042, 1.053, 17.194], [0.405, 7.803, 21.492], [9.149, 5.045, 23.258], [2.156, 8.919, 21.788], [9.55, 5.738, 13.046], [2.054, 6.484, 19.542], [0.514, -0.041, 15.93], [9.537, 3.38, 15.974], [1.331, 2.297, 13.737], [7.712, 2.291, 14.716], [5.836, 3.272, 15.97], [0.732, 9.188, 17.203], [8.843, 7.671, 16.47], [9.444, 10.318, 12.921], [7.055, 9.1, 17.61], [5.348, 4.905, 16.337], [4.146, 4.221, 17.582], [9.672, -0.205, 14.667], [0.387, 9.776, 12.159], [4.698, 5.665, 14.943], [6.377, 6.144, 17.081], [4.38, 0.137, 15.419]]}, "run_times": ["melt and quench of 2 cells with the learned potential PET-MAD, 64 runs (162 atoms): 2,270 to 5,699 s each on 4 vCPUs (AMD EPYC, Intel Xeon).", "r²SCAN relaxation, 128 runs (162 atoms): 89 to 699 s each on 16 vCPUs (AMD EPYC, Intel Xeon).", "HSE06 single point, 4 runs (162 atoms): 408 to 1,136 s each on 16 vCPUs (AMD EPYC, Intel Xeon)."]}